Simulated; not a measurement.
{"formula": "RbNdMo2O8", "space_group": "Pbcn", "property": "point defect", "of": {"defect": "Rb vacancy"}, "method": {"name": "HSE06 supercell at one k-point, with the atoms held where r²SCAN left them after a search in PBEsol, and corrected for its size", "program": "VASP 6.6.1, with our DFT code for the band gap and the permittivities, and pydefect 0.10.1 for the correction", "known_error": "This sort of defect wasn't checked systematically, but donors' levels deeper than 0.1 eV were 0.3 eV from measured ones on average, and anion vacancies' 0.5 eV; it binds localised holes less deeply than our study in r²SCAN, by up to 2 eV in the widest gaps."}, "notes": ["The remaining notes are on the crystal's structure and ground state.", "Nd is calculated as trivalent, with its 4f electrons held in the core, so their moment and levels are left out. Its PAW file is pslibrary's, regenerated with an added f projector that was set by agreement with VASP.", "The gap in r²SCAN is usually too narrow, but the 4f levels that are left out, above all Pr's and Tb's, can really lie inside a wide gap, and make the real one narrower still."], "caution": "Some of these results are doubtful; see the notes after them.", "values": {"stable_charges": null, "transition_levels": null}, "structure": {"cell": {"a": 5.184, "b": 19.056, "c": 8.261}, "sites": [["Rb", "4c", 0, 0.2299, 0.25], ["Nd", "4c", 0, 0.9933, 0.25], ["Mo", "8d", 0.0197, 0.3995, 0.5158], ["O", "8d", 0.1034, 0.3156, 0.9748], ["O", "8d", 0.2348, 0.4091, 0.683], ["O", "8d", 0.2205, 0.4015, 0.3431], ["O", "8d", 0.2452, 0.4629, 0.0011]], "relaxed_in": "r²SCAN", "starting_structure": "a measured one from the Crystallography Open Database"}, "ground_state": {"method": "r²SCAN", "program": "our DFT code", "energy_above_hull_meV_per_atom": 0, "magnetic_order_without_4f_moments": "none"}, "notes_on_the_results": {"notes": ["Charges from +3 to −1 were calculated, in a supercell of 96 atoms whose images lie 9.8 Å apart. There, at one mean-value k-point, away from Γ, VASP relaxed twelve defect structures with PBEsol, and then, with r²SCAN, the best at each charge that the defect held. A relaxation stops, often at its first step in the second functional, once it is predicted to gain under 4 meV more in the first or 8 meV in the second, and that gain is counted. One that runs out of steps may have up to 50 meV left. The size correction (after Kumagai and Oba) uses a static permittivity taken as 6.3 to 10.4 by axis. In our DFT code's perturbation theory with r²SCAN a polar vibration is too near zero in frequency to fix the permittivity, and that vibration is taken as real and very soft.", "VASP then ran HSE06 on three of the defect's structures and on the perfect cell, with the atoms held. Those are the states that were stable in r²SCAN or might become so, and the hybrid hasn't tested any other charge. The valence-band top is the perfect cell's highest level, moved by r²SCAN's step from its k-point to the true top, and the gap of 5.1 eV is HSE06's by our DFT code. The 4f electrons of Nd are held in the core, so any band edge, level or trapping that they would bring is left out.", "Its levels in HSE06 aren't settled, since not every run finished soundly.", "Counting from the valence-band top, the study from r²SCAN's energies, in the same gap, has (0/−1) at 1.28 eV. That study's energy at a charge of 0 isn't plain r²SCAN's, whose self-interaction tends to spread a carrier. The trapped hole's energy is taken from its orbital, as calculated in the same structure without that carrier.", "These further numbers aren't settled. By HSE06's own states, at 0 and −1, (0/−1) lies 0.83 eV above the valence-band top."]}, "run_times": {"this_property": ["Our DFT code, r²SCAN single point (48 atoms, 12 k-points): 31 s on 4 vCPUs (AMD EPYC).", "Our DFT code, HSE06 single point with band energies (48 atoms, 8 k-points, bands at 1 k-point): 2.8 min on 32 vCPUs (AMD EPYC).", "Our DFT code, r²SCAN single point with band energies (48 atoms, 24 k-points, bands at 4 k-points): 17 s on 16 vCPUs (AMD EPYC).", "Our DFT code, r²SCAN DFPT Γ-point phonons, permittivity and Born charges with their ground state (48 atoms, 12 k-points): 29 min on 16 vCPUs (AMD EPYC).", "pydefect, finite-size charge corrections, 21 runs: 2 to 4 s each on 4 vCPUs, summing to 58 s.", "Its runs, timed or not, include those on the perfect crystal, and the semilocal search for the defect's structures."]}}